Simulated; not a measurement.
{"formula": "K3Bi5Cu2S10", "space_group": "Pnnm", "property": "electric field gradients and quadrupole couplings", "method": {"name": "r²SCAN+rVV10", "program": "dft", "known_error": "In our tests on 74 crystals, 83 quadrupole couplings of various elements lay typically 10% from the measured ones, and within 25% four times in five, though small ones can be far off."}, "notes": ["The gradients are for atoms at rest. Vzz is the tensor's principal value of largest size. A coupling is the size of eQVzz/h, for the isotope's tabulated quadrupole moment Q (Stone, IAEA, INDC(NDS)-0833, 2021, and for Bi arXiv:2503.19488). A site's number counts its element's sites in the structure's order. The gradients are calculated with harder PAW data than usual, which can change the gradients at elements other than Bi by about a tenth.", "Spin–orbit coupling is left out, which can move the gradients at and beside Bi. In our tests it moved some heavy elements' by next to nothing, and Bi's in Bi₂Se₃ by over half.", "The remaining notes are on the crystal's structure and ground state.", "The ground state's band edges weren't searched for again with spin–orbit coupling, so its gap with that may be too wide. The ground state's two gaps alone don't show whether spin–orbit coupling has inverted the bands.", "r²SCAN+rVV10 puts Cu's and Ag's filled d levels too high, so such a compound's gap is typically 0.6 to 1.1 eV too narrow, and can close.", "With spin–orbit coupling a gap in r²SCAN+rVV10 is usually too narrow, unless the bands are inverted, so it needn't be nearer the real one than the gap without."], "caution": "Some of these results are doubtful; see the notes after them.", "values": {"sites": {"K1": {"Vzz_1e21_V_per_m2": -1.55, "asymmetry": 0.2, "isotope": "39K", "quadrupole_coupling_size_MHz": 2.26, "highest_NQR_line_MHz": 1.14}, "K2": {"Vzz_1e21_V_per_m2": 1.06, "asymmetry": 0.7, "isotope": "39K", "quadrupole_coupling_size_MHz": 1.55, "highest_NQR_line_MHz": 0.836}, "Bi1": {"Vzz_1e21_V_per_m2": -17.1, "asymmetry": 0.16, "Vzz_axis": "towards a neighbouring S", "isotope": "209Bi", "quadrupole_coupling_size_MHz": 174, "highest_NQR_line_MHz": 29.0}, "Bi2": {"Vzz_1e21_V_per_m2": -13.9, "asymmetry": 0.23, "Vzz_axis": "at 36° to its shortest bond (to S)", "isotope": "209Bi", "quadrupole_coupling_size_MHz": 142, "highest_NQR_line_MHz": 23.6}, "Bi3": {"Vzz_1e21_V_per_m2": -8.75, "asymmetry": 0.35, "Vzz_axis": "at 13° to its shortest bond (to S)", "isotope": "209Bi", "quadrupole_coupling_size_MHz": 89.2, "highest_NQR_line_MHz": 14.7}, "Cu": {"Vzz_1e21_V_per_m2": 6.11, "asymmetry": 0.06, "isotope": "63Cu", "quadrupole_coupling_size_MHz": 32.5, "highest_NQR_line_MHz": 16.3}, "S1": {"Vzz_1e21_V_per_m2": 3.41, "asymmetry": 0.32, "isotope": "33S", "quadrupole_coupling_size_MHz": 5.71, "highest_NQR_line_MHz": 2.91}, "S2": {"Vzz_1e21_V_per_m2": -6.94, "asymmetry": 0.51, "isotope": "33S", "quadrupole_coupling_size_MHz": 11.6, "highest_NQR_line_MHz": 6.07}, "S3": {"Vzz_1e21_V_per_m2": 5.8, "asymmetry": 0.84, "isotope": "33S", "quadrupole_coupling_size_MHz": 9.74, "highest_NQR_line_MHz": 5.41}, "S4": {"Vzz_1e21_V_per_m2": 4.37, "asymmetry": 0.12, "isotope": "33S", "quadrupole_coupling_size_MHz": 7.33, "highest_NQR_line_MHz": 3.67}, "S5": {"Vzz_1e21_V_per_m2": -6.01, "asymmetry": 0.31, "isotope": "33S", "quadrupole_coupling_size_MHz": 10.1, "highest_NQR_line_MHz": 5.13}}}, "structure": {"cell": {"a": 14.16, "b": 17.632, "c": 4.017}, "sites": [["K", "2a", 0, 0, 0], ["K", "4g", 0.4745, 0.2472, 0], ["Bi", "2c", 0, 0.5, 0], ["Bi", "4g", 0.2704, 0.6043, 0], ["Bi", "4g", 0.2794, 0.9029, 0], ["Cu", "4g", 0.2159, 0.2534, 0], ["S", "4g", 0.0935, 0.3589, 0], ["S", "4g", 0.1145, 0.1493, 0], ["S", "4g", 0.1994, 0.7652, 0], ["S", "4g", 0.34, 0.4622, 0], ["S", "4g", 0.3762, 0.0552, 0]], "relaxed_in": "r²SCAN+rVV10", "starting_structure": "a measured one from the Crystallography Open Database"}, "ground_state": {"method": "r²SCAN+rVV10", "program": "dft", "energy_above_hull_meV_per_atom": 4, "magnetic_order": "none"}, "notes_on_the_results": {"notes": ["By Löwdin's projections, Bi1's p orbital along the axis of Vzz holds 0.76 electrons, and the two across it 0.71 each on average; Bi2's p orbital along the axis of Vzz holds 0.77 electrons, and the two across it 0.72 each on average; Bi3's p orbital along the axis of Vzz holds 0.73 electrons, and the two across it 0.72 each on average. These counts move charge from anions to cations, so they compare only between sites with like neighbours, and to about 0.03 electron. In our tests an imbalance of under 0.2 electron followed the gradient poorly.", "Where the asymmetry is near 1, Vzz's sign and axis say little."]}, "run_times": {"this_property": ["r²SCAN+rVV10 single point with electric field gradients (40 atoms, 60 k-points, 800 eV cutoff): 1.9 min on 16 vCPUs (AMD EPYC).", "r²SCAN+rVV10 single point (40 atoms, 60 k-points): 57 s on 16 vCPUs (AMD EPYC).", "Together these used 46 vCPU-minutes."]}}